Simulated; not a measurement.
{"formula": "CaLaNiAu", "space_group": "Amm2", "property": "Mössbauer parameters", "of": {"nucleus": "197Au"}, "method": {"name": "r²SCAN", "program": "dft", "known_error": "Those of linear gold(I) were 11 to 38% too small, and those of square-planar gold(III) up to 1.9 mm/s off, most of all where the measured one is near zero."}, "notes": ["Spin–orbit coupling is left out, which can move the gradients at and beside Au. In our tests it moved some heavy elements' by next to nothing, and Bi's in Bi₂Se₃ by over half.", "The line was fitted to shifts from −1.47 to +2.45 mm/s, so one outside that range may be further off."], "values": {"sites": {"Au": {"isomer_shift_mm_per_s": null, "quadrupole_splitting_mm_per_s": 1.4, "Vzz_1e21_V_per_m2": 12.4, "asymmetry": 0.62, "Vzz_axis": "along b"}}}, "structure": {"cell": {"a": 4.223, "b": 4.053, "c": 11.357}, "sites": [["Ca", "2a", 0, 0, 0], ["La", "2b", 0.5, 0, 0.2803], ["Ni", "2a", 0, 0, 0.721], ["Au", "2b", 0.5, 0, 0.5692]], "relaxed_in": "r²SCAN", "starting_structure": "a calculated one from the Alexandria database"}, "ground_state": {"method": "r²SCAN", "program": "dft", "energy_above_hull_meV_per_atom": 58, "magnetic_order": "none"}, "notes_on_the_results": {"notes": ["The parameters are for atoms at rest. Velocities are for the γ ray of 77.3 keV. The splitting has the sign of eQVzz, for the ground level's tabulated quadrupole moment Q of +547 mb (Stone, IAEA, INDC(NDS)-0833, 2021).", "At Au the isomer shift comes out as +7.25 mm/s.", "By Löwdin's projections in the DFT code, Au's d orbitals hold 9.64 electrons, and dxy + dx²−y² − (dxz + dyz)/2 − dz² is −0.01, with z along the axis of Vzz. These counts move charge from anions to cations, so they compare only between sites with like neighbours, and to about 0.03 electron. A positive imbalance makes Vzz more positive, but uneven p orbitals, which aren't counted, often outweigh it.", "The isomer shift is against a source in Pt, from the density at the nucleus by a straight line that is fitted to the measured shifts of 12 sites. It misses those by nearly a fifth of their range, so the shift isn't given as a value."]}, "run_times": {"this_property": ["r²SCAN single point with electric field gradients (4 atoms, 11,172 k-points): 1.8 min on 16 vCPUs (Intel Xeon).", "r²SCAN single point with electric field gradients on a coarser k-mesh as a check (4 atoms, 4,200 k-points): 5.4 min on 4 vCPUs (Intel Xeon).", "r²SCAN single point (4 atoms, 2,112 k-points): 56 s on 4 vCPUs (AMD EPYC).", "Together these used 54 vCPU-minutes."]}}